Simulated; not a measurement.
{"formula": "BaPb2O2S", "space_group": "P2_1/m", "property": "band gap", "method": {"name": "HSE06, without phonons or spin–orbit coupling, but for the values that name the coupling", "program": "dft", "known_error": "In our tests on 150 semiconductors to which it gave 1 to 4 eV, HSE06 missed the measured gap by 0.3 eV on average, and was up to about 1 eV too narrow in ionic ones."}, "notes": ["HSE06's band edges were sought on its k-mesh, at points where the ground state's bands lie at or near their edges, and where its own levels pointed to a narrower gap. So a place that symmetry doesn't fix is usually taken from those bands, and is only rough.", "The change that spin–orbit coupling makes to the gap is from HSE06 made self-consistent with it.", "In our tests on 16 gaps under 4 eV, HSE06 with the coupling was 0.2 eV narrower than measured on average, and it can be 1 eV narrower in an ionic crystal.", "Coordinates of k are in the reciprocal axes of the conventional cell."], "structure": {"cell": {"a": 7.049, "b": 6.052, "c": 7.14, "beta": 109.91}, "sites": [["Ba", "2e", 0.1948, 0.25, 0.4577], ["Pb", "2e", 0.0795, 0.25, 0.9269], ["Pb", "2e", 0.633, 0.25, 0.123], ["O", "4f", 0.1348, 0.5044, 0.733], ["S", "2e", 0.6748, 0.25, 0.7452]], "relaxed_in": "r²SCAN+rVV10", "starting_structure": "a calculated one from the Alexandria database"}, "values": {"band_gap_eV": 3.03, "gap_type": "indirect", "valence_top_at": "near k = (0.29, 0, 0.39)", "conduction_bottom_at": "near k = (0.12, 0.22, −0.43)", "least_direct_gap_eV": 3.18, "least_direct_gap_at": "near k = (0.17, 0.2, −0.45)", "band_gap_with_spin_orbit_eV": 2.88, "least_direct_gap_with_spin_orbit_eV": 3.01}, "ground_state": {"method": "r²SCAN+rVV10", "program": "dft", "energy_above_hull_meV_per_atom": 0, "band_gap_eV": 2.61, "band_gap_with_spin_orbit_eV": 2.44, "magnetic_order": "none"}, "notes_on_the_results": {"notes": ["At their nearest, the two edges' k-points lie 0.30 Å⁻¹ apart."]}, "run_times": {"this_property": ["HSE06 single point with band energies, 2 runs (12 atoms): 21 s (18 k-points, bands at 5 k-points) and 48 s (36 k-points, bands at 9 k-points) on 16 vCPUs (Intel Xeon).", "HSE06+SOC single point with band energies (12 atoms, 18 k-points, bands at 5 k-points): 93 s on 16 vCPUs (AMD EPYC).", "Together these used 43 vCPU-minutes."]}}